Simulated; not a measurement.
{"formula": "CuCr2Se4", "space_group": "Fd-3m", "property": "band gap", "method": {"name": "HSE06, without phonons or spin–orbit coupling", "program": "dft", "known_error": "In our tests HSE06 left no gap in two magnets that are measured to have one of about 1 eV or more."}, "notes": ["The calculation keeps the crystal's symmetry, so it could miss a gap that needs orbitals or charges to order, or atoms to pair.", "The remaining notes are on the crystal's structure and ground state.", "Without a U, r²SCAN can turn an insulating sulfide or selenide with moments into a metal, as r²SCAN did GaV₄S₈ in our tests, though most such metals had no gap in HSE06 either.", "r²SCAN can give a metal moments that are too large, or that the real one lacks, and can choose the wrong order."], "structure": {"origin_choice": 2, "cell": {"a": 10.375}, "sites": [["Cu", "8a", 0.125, 0.125, 0.125], ["Cr", "16d", 0.5, 0.5, 0.5], ["Se", "32e", 0.2571, 0.2571, 0.2571]], "relaxed_in": "r²SCAN", "starting_structure": "a measured one from the Crystallography Open Database"}, "values": {"band_gap_eV": 0.0}, "measured": ["Measured: band gap 0 eV (spinel, metallic, no gap)."], "ground_state": {"method": "r²SCAN", "program": "dft", "energy_above_hull_meV_per_atom": 0, "band_gap_eV": 0.0, "magnetic_order": "ferromagnetic"}, "notes_on_the_results": {"notes": ["Neither spin has a gap at the Fermi level in HSE06."]}, "run_times": {"this_property": ["HSE06 single point with band energies (14 atoms, 4×4×4 k-mesh, bands at 3 k-points, spin-polarised): 3.7 min on 16 vCPUs (AMD EPYC).", "HSE06 single point with band energies (14 atoms, 4×4×4 k-mesh, bands at 3 k-points, spin-polarised): 1.8 min on 32 vCPUs (AMD EPYC).", "PBEsol+U single point, 6 runs (14 atoms, 2×2×2 k-mesh, spin-polarised): 6 to 21 s each on 4 vCPUs (AMD EPYC), summing to 80 s.", "PBEsol+U search for the lowest filling of the orbitals (14 atoms, 2×2×2 k-mesh, spin-polarised, light settings): 6 s on 4 vCPUs (AMD EPYC).", "Together these used 2.1 vCPU-hours."]}}